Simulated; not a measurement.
{"formula": "Ca5VO6", "space_group": "C2/m", "property": "dielectric response", "method": {"name": "r²SCAN+U (U = 1 eV on V) finite displacements for the vibrations and the Born charges, by forces and Berry phases, and HSE06 perturbation theory for the electronic permittivity, at 0 K, in its magnetic order", "program": "dft", "known_error": "In our tests of this method on magnetic insulators in which HSE06 gave a value, most of them with a U, the electronic permittivity was typically 5% from the measured one (12 crystals, whose mean errors reached 10%), and the static one typically 7% (15, many measured at room temperature, whose mean errors reached 21%)."}, "notes": ["Perturbation theory here doesn't take r²SCAN with spin, so the electronic permittivity is HSE06's, on the same structure.", "The indices and the reflectance, at normal incidence, hold well below the gap and above the vibrations, and the polarisability is by Clausius and Mossotti's relation. A single permittivity is a mean over directions, and the single index and the reflectance follow from the mean electronic permittivity. The principal indices are listed lowest first, and the birefringence is their spread.", "Tensors have x along a and y in the plane of a and b, and a Born tensor is that of the atom at its site's listed position, with a row for each direction of the field. An element's sites are numbered in the structure's order.", "The listed frequencies are harmonic, at Γ and transverse, with each degenerate set given once. Stability away from Γ wasn't calculated.", "The remaining notes are on the crystal's structure and ground state.", "In our tests on oxides, the gap in r²SCAN with a U missed measured ones by 0.5 eV on average, and was about as often too wide as too narrow.", "r²SCAN+U can choose the wrong magnetic order, or give one to a crystal that really has none."], "caution": "The crystal's structure or ground state is in some doubt; see the notes after the results.", "values": {"static_permittivity": 12.5, "electronic_permittivity": 3.65, "ionic_permittivity": 8.87, "refractive_index": 1.91, "principal_refractive_indices": [1.907, 1.909, 1.912], "birefringence": 0.005, "reflectance_below_the_gap": 0.098, "electronic_polarisability_Å3_per_formula_unit": 17.5, "static_permittivity_tensor": [[12.6, 0, 0.1], [0, 12.4, 0], [0.1, 0, 12.6]], "electronic_permittivity_tensor": [[3.64, 0, 0], [0, 3.65, 0], [0, 0, 3.66]], "born_charges_e": [{"site": "Ca1", "mean": 2.42, "tensor": [[2.51, 0, 0.15], [0, 2.17, 0], [0.13, 0, 2.58]]}, {"site": "Ca2", "mean": 2.42, "tensor": [[2.25, 0, -0.08], [0, 2.42, 0], [-0.06, 0, 2.58]]}, {"site": "Ca3", "mean": 2.39, "tensor": [[2.51, 0, 0.01], [0, 2.52, 0], [0, 0, 2.14]]}, {"site": "V", "mean": 1.5, "tensor": [[1.5, 0, -0.01], [0, 1.48, 0], [0.01, 0, 1.51]]}, {"site": "O1", "mean": -2.24, "tensor": [[-2.35, 0, 0.16], [0, -2.12, 0], [0.16, 0, -2.24]]}, {"site": "O2", "mean": -2.26, "tensor": [[-2.21, 0.1, -0.08], [0.1, -2.32, 0.14], [-0.08, 0.14, -2.26]]}], "infrared_active_frequencies_cm-1": [189, 190, 198, 207, 234, 250, 277, 290, 290, 302, 309, 371, 371, 372, 377, 380, 430, 439], "permittivity_that_each_adds": [0.12, 0.05, 0.09, 0.11, 0.0, 0.04, 1.71, 1.99, 1.63, 0.24, 0.83, 0.33, 0.57, 0.18, 0.48, 0.43, 0.05, 0.0], "other_optical_frequencies_cm-1": [202, 229, 252, 277, 291, 299, 315, 321, 358, 363, 372, 386, 411, 433, 493], "highest_polar_longitudinal_frequency_cm-1": 583}, "structure": {"cell": {"a": 5.77, "b": 9.994, "c": 5.762, "beta": 109.48}, "sites": [["Ca", "2a", 0, 0, 0], ["Ca", "4g", 0, 0.3354, 0], ["Ca", "4h", 0, 0.167, 0.5], ["V", "2d", 0, 0.5, 0.5], ["O", "4i", 0.2591, 0, 0.7425], ["O", "8j", 0.2426, 0.339, 0.7448]], "relaxed_in": "r²SCAN+U (U = 1 eV on V)", "starting_structure": "a calculated one from the Alexandria database"}, "ground_state": {"method": "r²SCAN+U", "program": "dft", "energy_above_hull_meV_per_atom": 28, "magnetic_order": "antiferromagnetic"}, "notes_on_the_results": {"notes": ["Of the 8.87 that the ions add to the mean permittivity, 1.99 comes from the vibration at 290 cm⁻¹ (kinetic energy 62% O and 38% Ca), 1.71 from that at 277 cm⁻¹ (70% O and 22% Ca) and 1.63 from that at 290 cm⁻¹ (54% O and 44% Ca). The lowest vibration that adds 0.1 or more is at 189 cm⁻¹ (71% Ca and 29% V), and adds 0.12. The polar vibrations' mean frequency, weighted by what each adds and taken over inverse squares, is 296 cm⁻¹.", "The lowest optical vibration's kinetic energy is 71% Ca and 29% V, and the highest one's 100% O.", "The structure's symmetry forbids piezoelectricity.", "For comparison, the crystal was relaxed again and calculated wholly in PBEsol, with a U of 2.4 eV on V. Its volume there is 1.9% smaller. That gives a mean electronic permittivity of 4.35 and a static one of 13.9, with the lowest vibration at 186 cm⁻¹. That relaxation, and any run in PBEsol with phonons or Berry phases, count in this record's times, but not in its values.", "The remaining notes are on the crystal's structure and ground state.", "The lowest calculated mixture of competing phases rests on the fitted energy of V, with which that metal's compounds are usually off by 0.1 eV for each of its atoms, and seldom by over 0.3. Alloys and other metal-rich compounds of V are left out in r²SCAN+U, and one of them might lower the mixture."]}, "run_times": {"this_property": ["r²SCAN+U finite-difference Γ-point phonons with their ground state (24 atoms, 48 k-points, spin-polarised): 29 min on 16 vCPUs (AMD EPYC).", "r²SCAN+U single point with Berry-phase polarisation, 21 runs (24 atoms, 80 k-points, spin-polarised): 79 s to 2.7 min each on 16 vCPUs (AMD EPYC), summing to 42 min.", "HSE06 single point (24 atoms, 18 k-points, spin-polarised): 97 s on 16 vCPUs (Intel Xeon).", "HSE06 DFPT permittivity and Born charges with their ground state (24 atoms, 18 k-points, spin-polarised): 16 min on 32 vCPUs (AMD EPYC).", "PBEsol+U single point (24 atoms, 30 k-points, spin-polarised): 17 s on 4 vCPUs (AMD EPYC).", "PBEsol+U single point (24 atoms, 147 k-points, spin-polarised): 17 s on 16 vCPUs (AMD EPYC).", "PBEsol+U relaxation (24 atoms, 30 k-points, spin-polarised, 5 steps): 11 s on 16 vCPUs (AMD EPYC).", "PBEsol+U single point with band energies, 3 runs (24 atoms, 147 k-points, spin-polarised): from 23 s (bands at 41 k-points) to 34 s (bands at 92 k-points) on 16 vCPUs (AMD EPYC), summing to 83 s.", "PBEsol+U DFPT Γ-point phonons, permittivity and Born charges with their ground state (24 atoms, 48 k-points, 96-point k-mesh for the field's response in a reduced basis, spin-polarised): 22 min on 16 vCPUs (AMD EPYC).", "Together these used 34 vCPU-hours."]}}